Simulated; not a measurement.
{"series": "C on Be's site in BeO, at each charge, as a scatterer of heat", "what_changes": "the charge", "about": "These values are gathered from the members' own records, and the series may have further members that aren't given here. A pair of members is compared in the methods that have both. The methods disagree on it if two put it in opposite orders, each by more than any stated margin, and it's otherwise too close to tell if one is within that margin. Signs are counted likewise. A percentage is null where the mean size is within the margin. Agreement between methods doesn't show that they're right.", "quantities": [{"quantity": "the thermal resistivity that 1e20 defects per cm³ add at 300 K, in m K/kW", "methods_and_checks": ["Each value is from VASP's force constants in that method, our T-matrix for one defect, and phono3py's Boltzmann equation, with our own sum over the three lowest branches. HSE06 and PBEsol take part of their force constants from r²SCAN, so the three aren't independent. Scattering by free carriers is left out, and for dopants that give them the measured added resistivity is typically four times r²SCAN's. For other impurities r²SCAN's is typically off by a factor of 1.6, either way. Both missed our pass mark of 1.5. Defects nearly always lower the conductivity, so the tally of signs says little here."], "members": [{"member": "a charge of +2", "r²SCAN": 3.0, "HSE06": 2.82, "PBEsol": 2.6}, {"member": "a charge of −2", "note": "In r²SCAN the guest has moved 1.7 Å off the site of the Be that it replaces, so it isn't a plain substitution, and is more like an interstitial beside a vacancy.", "r²SCAN": 5.83, "HSE06": 5.54, "PBEsol": 5.45}, {"member": "a charge of −4", "note": "In r²SCAN the guest has moved 1.7 Å off the site of the Be that it replaces, so it isn't a plain substitution, and is more like an interstitial beside a vacancy.", "r²SCAN": 8.51, "HSE06": 8.29, "PBEsol": 8.15}], "agreement": {"all methods": {"on_each_member's_sign": {"agree": 3, "disagree": 0}, "on_each_pair's_order": {"agree": 3, "disagree": 0}}, "HSE06 against r²SCAN": {"on_each_member's_sign": {"agree": 3, "disagree": 0}, "on_each_pair's_order": {"agree": 3, "disagree": 0}, "mean_difference": -0.23, "mean_absolute_difference_as_percent_of_the_mean_size": 4.0, "mean_absolute_difference_in_changes_between_members_as_percent_of_their_mean_size": 2.0}, "PBEsol against r²SCAN": {"on_each_member's_sign": {"agree": 3, "disagree": 0}, "on_each_pair's_order": {"agree": 3, "disagree": 0}, "mean_difference": -0.38, "mean_absolute_difference_as_percent_of_the_mean_size": 6.6, "mean_absolute_difference_in_changes_between_members_as_percent_of_their_mean_size": 0.7}}}, {"quantity": "the fall in the conductivity, as a mean over directions, at 300 K with 1e20 defects per cm³, in per cent", "methods_and_checks": ["Each value is from VASP's force constants in that method, our T-matrix for one defect, and phono3py's Boltzmann equation, with our own sum over the three lowest branches. HSE06 and PBEsol take part of their force constants from r²SCAN, so the three aren't independent. Scattering by free carriers is left out, and for dopants that give them the measured added resistivity is typically four times r²SCAN's. For other impurities r²SCAN's is typically off by a factor of 1.6, either way. Both missed our pass mark of 1.5. Defects nearly always lower the conductivity, so the tally of signs says little here."], "members": [{"member": "a charge of +2", "r²SCAN": 51.0, "HSE06": 51.6, "PBEsol": 48.8}, {"member": "a charge of −2", "note": "In r²SCAN the guest has moved 1.7 Å off the site of the Be that it replaces, so it isn't a plain substitution, and is more like an interstitial beside a vacancy.", "r²SCAN": 67.0, "HSE06": 67.6, "PBEsol": 66.6}, {"member": "a charge of −4", "note": "In r²SCAN the guest has moved 1.7 Å off the site of the Be that it replaces, so it isn't a plain substitution, and is more like an interstitial beside a vacancy.", "r²SCAN": 74.8, "HSE06": 75.8, "PBEsol": 74.9}], "agreement": {"margin": 1.0, "all methods": {"on_each_member's_sign": {"agree": 3, "disagree": 0}, "on_each_pair's_order": {"agree": 3, "disagree": 0}}, "HSE06 against r²SCAN": {"on_each_member's_sign": {"agree": 3, "disagree": 0}, "on_each_pair's_order": {"agree": 3, "disagree": 0}, "mean_difference": 0.733, "mean_absolute_difference_as_percent_of_the_mean_size": 1.1, "mean_absolute_difference_in_changes_between_members_as_percent_of_their_mean_size": 1.7}, "PBEsol against r²SCAN": {"on_each_member's_sign": {"agree": 3, "disagree": 0}, "on_each_pair's_order": {"agree": 3, "disagree": 0}, "mean_difference": -0.833, "mean_absolute_difference_as_percent_of_the_mean_size": 1.4, "mean_absolute_difference_in_changes_between_members_as_percent_of_their_mean_size": 9.7}}}, {"quantity": "the guest's mean stiffness against being moved alone, as a change in per cent from that of the atom that it replaces", "methods_and_checks": ["Each value is from VASP's force constants in that method, our T-matrix for one defect, and phono3py's Boltzmann equation, with our own sum over the three lowest branches. HSE06 and PBEsol take part of their force constants from r²SCAN, so the three aren't independent. Scattering by free carriers is left out, and for dopants that give them the measured added resistivity is typically four times r²SCAN's. For other impurities r²SCAN's is typically off by a factor of 1.6, either way. Both missed our pass mark of 1.5."], "members": [{"member": "a charge of +2", "r²SCAN": 136.0, "HSE06": 145.0, "PBEsol": 127.0}, {"member": "a charge of −2", "note": "In r²SCAN the guest has moved 1.7 Å off the site of the Be that it replaces, so it isn't a plain substitution, and is more like an interstitial beside a vacancy.", "r²SCAN": 123.0, "HSE06": 122.0, "PBEsol": 109.0}, {"member": "a charge of −4", "note": "In r²SCAN the guest has moved 1.7 Å off the site of the Be that it replaces, so it isn't a plain substitution, and is more like an interstitial beside a vacancy.", "r²SCAN": 100.0, "HSE06": 98.0, "PBEsol": 90.0}], "agreement": {"margin": 2.0, "all methods": {"on_each_member's_sign": {"agree": 3, "disagree": 0}, "on_each_pair's_order": {"agree": 3, "disagree": 0}}, "HSE06 against r²SCAN": {"on_each_member's_sign": {"agree": 3, "disagree": 0}, "on_each_pair's_order": {"agree": 3, "disagree": 0}, "mean_difference": 2.0, "mean_absolute_difference_as_percent_of_the_mean_size": 3.3, "mean_absolute_difference_in_changes_between_members_as_percent_of_their_mean_size": 30.6}, "PBEsol against r²SCAN": {"on_each_member's_sign": {"agree": 3, "disagree": 0}, "on_each_pair's_order": {"agree": 3, "disagree": 0}, "mean_difference": -11.0, "mean_absolute_difference_as_percent_of_the_mean_size": 9.2, "mean_absolute_difference_in_changes_between_members_as_percent_of_their_mean_size": 13.9}}}]}